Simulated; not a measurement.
{"subject": "2H-MoSe₂ with Br on 1% of the Se sites (3.2×10²⁰ cm⁻³)", "series": ["Dopants on 1% of the Se sites of 2H-MoSe₂ (3.2×10²⁰ cm⁻³)", "Br on Se in 2H-MoSe₂"], "host": {"name": "2H-MoSe₂", "space_group": "P6_3/mmc", "conventional_vectors_ang": {"a": [3.305, 0.0, 0.0], "b": [-1.653, 2.863, 0.0], "c": [0.0, 0.0, 13.093]}, "about": "Its lattice was relaxed beforehand in our DFT code, with r²SCAN+rVV10. It's the bulk layered crystal, and not a monolayer. Where the cell has several layers, only one holds a dopant.", "conduction_edge_at": "0.54 of the way from Γ to K", "valence_edge_at": "Γ"}, "cell": {"about": "One neutral dopant in a periodic cell with the undoped lattice, so the dopants form an ordered array, all of them substitutional, with no pairs, clusters or compensating defects. It doesn't show whether so much can be dissolved, or how much of it would be active in a real sample. In particular, one neutral dopant can't form a negative DX centre by taking another's electron.", "formula": "Mo50Se99Br", "nearest_dopants_apart_ang": 13.1, "vectors_ang": [[0.0, 0.0, -13.093], [8.263, -14.313, 0.0], [-16.527, 0.0, 0.0]]}, "structure": {"method": "r²SCAN+rVV10 in VASP 6.6.1 (our patched build), on a k-mesh of 3×3×3, through Γ, with our own optimiser. PBEsol first relaxed 6 starts with no symmetry in a cell of 72 atoms: the dopant on its site, with its neighbours moved out or in, with a bond broken in either of two ways, and shaken. r²SCAN+rVV10 then relaxed the lowest few there, each with the symmetry that it nearly had, and the best once more with no symmetry and a bond stretched. The lowest, and up to three others that might be lower at this concentration, were then relaxed in this cell. A form with less symmetry is taken only if it's lower by about 0.03 eV. In r²SCAN+rVV10, a dopant whose valence differs from the replaced atom's began with a moment, and unless one is given lost it, or was lower without it. A hybrid's own relaxation, which wasn't run, might trap a carrier that this leaves free.", "site": "Se site, beside 3 Mo", "point_group": "3m", "keeps_the_site's_symmetry": true, "dopant's_move_ang": 0.1, "bonds_ang": ["Mo 2.617", "Mo 2.617", "Mo 2.617"], "moment_bohr_magnetons": 0.37, "the_replaced_atom's_bonds_ang": ["Mo 2.530", "Mo 2.530", "Mo 2.530"], "atoms_near_the_dopant_ang": ["Br 0.000 0.000 0.000", "Mo 1.681 -0.971 1.756", "Mo -1.681 -0.971 1.756", "Mo 0.000 1.941 1.756", "Se -3.324 -0.002 0.097", "Se 3.324 -0.002 0.097", "Se 1.664 -2.877 0.097", "Se -1.664 -2.877 0.097", "Se -1.660 2.880 0.097", "Se 1.660 2.880 0.097", "Se 0.000 0.000 3.385", "Se 1.654 -0.955 -3.124", "Se -1.654 -0.955 -3.124", "Se 0.000 1.910 -3.124", "Mo 0.000 -3.801 1.764", "Mo -3.292 1.900 1.764", "Mo 3.292 1.900 1.764"]}, "lattice_strain": {"no_result": "It's left out, as this cell's k-mesh is too coarse. "}, "bands": {"method": "Each method is a self-consistent run in VASP 6.6.1 (our patched build) on the structure above, with a Gaussian smearing of 0.08 eV and no spin–orbit coupling. Our own script unfolds its orbitals by projecting them on the host's Bloch states. A doped cell's band edge is where most of the weight of the host's edge state has gone, so the dopant's own states may lie in the gap beyond it. Where the dopant splits degenerate states, an edge or valley is the mean of those that fold onto one k-point of the cell. Changes are from the same cell with no dopant, and an edge's own shift is against the mean potential at the cores of the host's atoms beyond the dopant's neighbours. A share on an atom is that of the weight within all the atoms' spheres. Carriers count as free where over half of their orbital (or 35%, if that gives a whole number of them) lies on the host's few states nearest the edge, or nearly all on its nearest dozen, and the edge itself holds some. Two filled orbitals that share one such state evenly count as one. The plane waves reach 330 eV, with the PAW files Br_GW, Mo_sv and Se_GW. The undoped host's Fermi surface for that many carriers comes from fine k-meshes of its primitive cell, in the same method, at 0 K, and gives the rigid bands' values. The unfolded band's shift and slope at one pair of k-points then give the values with the dopant, and those with the same carriers in a uniform background in its place. Those points lie away from the array's Bragg planes, on HSE06's surface for the nearest of 0.5, 1, 2 or 3 carriers in the cell. An ordered array also slows an orbital just by mixing in the host's states that it folds nearby, as a random alloy wouldn't. So the slope is divided by that which the same mixture of up to 14 of the nearest would have in the rigid bands. The Fermi level and the edges keep the array's repulsion between those states, except among nearly level ones, whose mean is taken. The optical mass is ne²/ε₀ωp², with ωp unscreened, so a measured plasma edge lies lower by about √ε∞. It has no enhancement by phonons. None of these functionals has the carriers' dynamical screening, which narrows a real doped crystal's gap, and only the hybrid has part of their exchange. Levels are from the doped cell's valence edge, and their ranges are over the k-points that were run. The dopant's own are the states with over a quarter of their weight on it, within the energies that were looked at. For these levels, an edge that isn't well defined is taken as the undoped cell's, aligned by the potential at the cores, or, in a cell with no free carriers or partly filled band, as its lowest empty level, if that is higher.", "known_error": "The masses missed our check against measured plasma energies: for 10 pairs of host and dopant, HSE06's median error was 32%, and the meta-GGAs' 19 to 34%. In HSE06, Mo in In₂O₃ got no mass, and counts as a miss. P in Ge was within 1%, Sn in In₂O₃ about 10% too light, C in GaAs 45% too heavy, and Nb in SrTiO₃ 65% too light. Two labs' masses for Al in ZnO themselves differ by a factor of 1.8. The rise of the absorption edge, or of the Fermi level over the valence edge, missed our check: for 10 donors in oxides and GaN, HSE06's was always above the measured one, by a median of 0.24 eV, or 82%, and the meta-GGAs' by 0.23 to 0.29 eV. It had the right order in 39 of the 41 pairs of one lab's samples that differ by over 0.05 eV. The gap's narrowing by carriers missed our check: for Si in β-Ga₂O₃ and Zn in GaAs, HSE06 gave only about 12% of that inferred from measurements, and the meta-GGAs about 5%. Which of a dopant's carriers are bound, and its own levels, weren't checked against measurements, and one dopant in a cell can't be a mixture of charge states. Mo on 6.25% of In₂O₃'s In sites has no free electrons here in HSE06, though measured Mo-doped films have 2 to 5×10²⁰ cm⁻³. In our tests on F in ZnO and Al in Si, a cutoff of 620 eV with finer grids moved the meta-GGAs' change of gap, Fermi level and mass by at most 1%. For Al in 54 atoms of Si, a finer k-mesh moved HSE06's by 3%, 1% and under 1%. The array's shape matters. For 147 dopants in two shapes of cell, scaled to one concentration, r²SCAN's change of gap differed by a median of 0.012 eV (28% of it), and for one in ten by over 0.04 eV, or more than its own size. Between two shapes of cell, for 120 donors and acceptors in r²SCAN, the dopant's effect on the Fermi level differed by a median of 0.006 eV (2% of its depth), and for one in ten by over 0.04 eV (9%). Its effect on the mass differed by under 4% of the mass for nine in ten. ", "r²SCAN, a meta-GGA": {"k_mesh": "3×3×3, through Γ", "spin": "It was started with a moment, and the array's moments are all parallel. An edge's level is the two spins' mean.", "outcome": "Each dopant gives 1 free electron to the host's conduction band, or 3.2×10²⁰ cm⁻³.", "undoped_gap_eV": 0.998, "gap_change_eV": -0.034, "conduction_edge": {"shift_eV": -0.046, "weight_kept_percent": 79, "on_the_dopant_percent": 1.8, "split_in_the_majority_spin_between": [{"shift_eV": -0.072, "weight_percent": 63}, {"shift_eV": 0.017, "weight_percent": 31}], "minority_spin_over_majority_eV": 0.023}, "valence_edge": {"shift_eV": -0.013, "weight_kept_percent": 99, "on_the_dopant_percent": 0.1, "minority_spin_over_majority_eV": 0.005}, "next_valleys": [{"band": "conduction", "at": "0.25 of the way from K to H", "from_the_edge_when_undoped_eV": 0.179, "change_eV": 0.066}, {"band": "valence", "at": "K", "from_the_edge_when_undoped_eV": 0.323, "change_eV": -0.007}], "free_electrons": {"with_the_dopant": {"optical_mass_in_electron_masses": 0.629, "unscreened_plasma_energy_eV": 0.842}, "undoped_in_a_uniform_background": {"gap_change_eV": -0.001, "fermi_level_above_the_conduction_edge_eV": 0.083, "optical_mass_in_electron_masses": 0.633, "unscreened_plasma_energy_eV": 0.838}, "undoped_with_rigid_bands": {"fermi_level_above_the_conduction_edge_eV": 0.083, "optical_mass_in_electron_masses": 0.636, "optical_mass_by_axis": {"across c": 0.668, "along c": 0.581}, "unscreened_plasma_energy_eV": 0.837, "states_at_the_fermi_level_per_eV_cm3": 6.1e+21}, "rigid_bands'_change_with_spin_orbit_coupling": {"fermi_level's_depth_eV": 0.0, "optical_mass_percent": 0}}, "band_at_the_fermi_surface": {"slope_over_the_undoped_band's": 1.02, "with_only_the_seven_nearest_put_down_to_the_array": 0.99, "with_the_array's_own_slowing": 0.83, "weight_kept_percent": 78, "on_the_dopant_percent": 1.1, "mostly_in_its_shell": "p", "on_the_replaced_atom_when_undoped_percent": 0.2}, "notes": ["It's given no Fermi level with the dopant, since in such layered cells the sampled k-points often disagree with the cell's own k-mesh. Its mass rests on the same points, and so is uncertain.", "The mass with the dopant is rough, and may change much with the cell, since the band keeps only 69% of its weight at the sampled k-points."]}, "TASK, a meta-GGA made for band gaps": {"k_mesh": "3×3×3, through Γ", "spin": "It was started with a moment, and the array's moments are all parallel. An edge's level is the two spins' mean.", "outcome": "The dopant mixes so strongly with the host's conduction band that its electrons are neither clearly free nor clearly bound, so they are given no number, Fermi level or mass.", "moment_bohr_magnetons": {"cell": 0.96, "in_the_dopant's_sphere": 0.03, "in_its_neighbours'": 0.92}, "undoped_gap_eV": 1.223, "conduction_edge": {"note": "It isn't well defined, since the dopant spreads its weight over levels that lie well apart.", "split_in_the_majority_spin_between": [{"shift_eV": -0.132, "weight_percent": 36}, {"shift_eV": -0.001, "weight_percent": 48}, {"shift_eV": 0.078, "weight_percent": 8}]}, "valence_edge": {"shift_eV": -0.011, "weight_kept_percent": 99, "on_the_dopant_percent": 0.1, "minority_spin_over_majority_eV": 0.018}, "next_valleys": [{"band": "conduction", "at": "0.25 of the way from K to H", "from_the_edge_when_undoped_eV": 0.032, "change_eV": null}, {"band": "valence", "at": "K", "from_the_edge_when_undoped_eV": 0.33, "change_eV": -0.007}], "impurity_bands_in_the_gap": [{"spin": "majority", "mean_eV": 1.15, "range_eV": [1.08, 1.2], "filled_percent": 48, "on_the_dopant_percent": 6, "on_its_neighbours_percent": 54, "can_hold_electrons": 2}], "energies_looked_at_eV": [-1.2, 1.9]}, "LAK, a meta-GGA made for gaps and bonding": {"k_mesh": "3×3×3, through Γ", "spin": "It was started with a moment, and the array's moments are all parallel. An edge's level is the two spins' mean.", "outcome": "The dopant mixes so strongly with the host's conduction band that its electrons are neither clearly free nor clearly bound, so they are given no number, Fermi level or mass.", "moment_bohr_magnetons": {"cell": 0.88, "in_the_dopant's_sphere": 0.02, "in_its_neighbours'": 0.85}, "undoped_gap_eV": 1.063, "conduction_edge": {"note": "It isn't well defined, since the dopant spreads its weight over levels that lie well apart.", "split_in_the_majority_spin_between": [{"shift_eV": -0.114, "weight_percent": 43}, {"shift_eV": 0.004, "weight_percent": 43}]}, "valence_edge": {"shift_eV": -0.013, "weight_kept_percent": 99, "on_the_dopant_percent": 0.1, "minority_spin_over_majority_eV": 0.017}, "next_valleys": [{"band": "conduction", "at": "0.25 of the way from K to H", "from_the_edge_when_undoped_eV": 0.172, "change_eV": null}, {"band": "valence", "at": "K", "from_the_edge_when_undoped_eV": 0.315, "change_eV": -0.007}], "impurity_bands_in_the_gap": [{"spin": "majority", "mean_eV": 1.02, "range_eV": [0.96, 1.06], "filled_percent": 51, "on_the_dopant_percent": 5, "on_its_neighbours_percent": 53, "can_hold_electrons": 1}], "energies_looked_at_eV": [-1.2, 1.9]}, "no_result": {"HSE06": "It wasn't run in this cell."}}, "run_times": ["PBEsol relaxation of a doped cell in VASP, 6 runs (72 atoms): 520 to 2,230 s each on 8 vCPUs (AMD EPYC, Intel Xeon).", "r²SCAN+rVV10 relaxation of a doped cell in VASP, 3 runs (72 to 150 atoms): 2,063 to 8,272 s each on 32 vCPUs (Intel Xeon).", "r²SCAN bands of the doped cell in VASP (150 atoms): 5,835 s on 32 vCPUs (AMD EPYC).", "r²SCAN bands of the undoped cell in VASP (150 atoms): 2,317 s on 32 vCPUs (AMD EPYC).", "r²SCAN bands of the undoped cell with carriers in a uniform background in VASP (150 atoms): 3,875 s on 32 vCPUs (AMD EPYC).", "TASK bands of the doped cell in VASP (150 atoms): 6,808 s on 32 vCPUs (AMD EPYC).", "TASK bands of the undoped cell in VASP (150 atoms): 2,219 s on 32 vCPUs (AMD EPYC).", "LAK bands of the doped cell in VASP (150 atoms): 5,651 s on 32 vCPUs (AMD EPYC).", "LAK bands of the undoped cell in VASP (150 atoms): 3,992 s on 32 vCPUs (Intel Xeon).", "r²SCAN+rVV10 stress of the doped cell in VASP (150 atoms): 27,304 s on 32 vCPUs (AMD EPYC).", "r²SCAN+rVV10 stress of the undoped cell in VASP (150 atoms): 3,152 s on 32 vCPUs (AMD EPYC)."]}